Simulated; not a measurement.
{"formula": "C10H6AgNO2", "space_group": "C2/c", "property": "band gap", "method": {"name": "HSE06, without phonons or spin–orbit coupling, but for the values that name the coupling", "program": "dft", "known_error": "In our tests on 80 compounds of Cu or Ag, HSE06 missed the measured gap by 0.35 eV on average, and was usually too narrow."}, "notes": ["Coordinates of k are in the reciprocal axes of the conventional cell."], "structure": {"cell": {"a": 12.835, "b": 14.224, "c": 9.108, "beta": 106.2}, "sites": [["Ag", "8f", 0.0201, 0.0875, 0.4413], ["C", "8f", 0.0336, 0.3, 0.5381], ["C", "8f", 0.0609, 0.3946, 0.5722], ["C", "8f", 0.1296, 0.4382, 0.5028], ["C", "8f", 0.141, 0.0792, 0.8514], ["C", "8f", 0.1414, 0.2904, 0.3741], ["C", "8f", 0.1721, 0.3867, 0.4009], ["C", "8f", 0.1853, 0.2376, 0.2743], ["C", "8f", 0.2151, 0.1253, 0.7714], ["C", "8f", 0.245, 0.221, 0.7965], ["C", "8f", 0.244, 0.4271, 0.3271], ["O", "8f", 0.1063, 0.1291, 0.942], ["O", "8f", 0.1214, 0.007, 0.324], ["N", "8f", 0.0714, 0.2491, 0.4429], ["H", "8f", 0.0219, 0.2639, 0.9101], ["H", "8f", 0.0271, 0.4322, 0.6516], ["H", "8f", 0.1523, 0.5112, 0.5257], ["H", "8f", 0.1633, 0.1639, 0.256], ["H", "8f", 0.2118, 0.2617, 0.8734], ["H", "8f", 0.2331, -0.0005, 0.6533]], "relaxed_in": "r²SCAN+rVV10", "starting_structure": "a measured one from the Crystallography Open Database"}, "values": {"band_gap_eV": 2.98, "gap_type": "indirect, but nearly direct", "valence_top_at": "zone-boundary point k = (0, 1, 0)", "conduction_bottom_at": "Γ", "least_direct_gap_eV": 3.01, "least_direct_gap_at": "Γ", "band_gap_with_spin_orbit_eV": 2.95}, "ground_state": {"method": "r²SCAN+rVV10", "program": "dft", "energy_above_hull_meV_per_atom": 230, "band_gap_eV": 1.78, "magnetic_order": "none"}, "notes_on_the_results": {"notes": ["The gap with spin–orbit coupling is HSE06's, less the 0.03 eV that the coupling takes from the gap in r²SCAN on this structure.", "The remaining notes are on the crystal's structure and ground state.", "Its volume ends 6% smaller than in the measured structure from which it began. The calculation leaves out thermal and zero-point expansion."]}, "run_times": {"this_property": ["HSE06 single point with band energies (80 atoms, 12 k-points, bands at 3 k-points): 55 s on 32 vCPUs (AMD EPYC).", "r²SCAN single point, 2 runs (80 atoms): 11 s (12 k-points) and 22 s (60 k-points) on 16 vCPUs (AMD EPYC).", "r²SCAN single point with band energies, 2 runs (80 atoms, 12 k-points): 14 s (bands at 20 k-points) and 31 s (bands at 58 k-points) on 16 vCPUs (AMD EPYC).", "r²SCAN+SOC single point with band energies (80 atoms, 12 k-points, with a search for the band edges over many further k-points): 39 s on 16 vCPUs (AMD EPYC).", "Together these used 61 vCPU-minutes.", "Of these, the runs added for a study of the band edges with spin–orbit coupling (methods run: r²SCAN, r²SCAN+SOC) used 31 vCPU-minutes.", "A calculation may also rest on runs that weren't added for it."]}}